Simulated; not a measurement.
{"formula": "VCr2Co5", "space_group": "I4/mmm", "property": "magnetic ground state among collinear orders", "method": {"name": "r²SCAN", "program": "dft", "known_error": "On metals of V to Ni other than oxides and halides in our tests, it told rightly whether a magnet has a net moment or is an antiferromagnet in 82 of 96, made strong magnets' net moments 14% too large on average, and gave moments to 13 of 22 that have no magnetic order. Its competing phases and elements may have used any of our builds. Put on one zero, their energies agreed within 0.13 meV per atom in nine of ten, but about one magnetic run in fifty ended in another state."}, "notes": ["The moments are spins alone, and a site's is that within a sphere whose radius is about 0.4 of its atom's shortest bond.", "A label such as Co1 counts that element's sites, in the structure's order.", "r²SCAN puts the magnetic metals Cr, Fe and Co too low in energy beside many of their compounds, so one that has been made can seem unstable, most of all where that element is among its competing phases.", "Plain r²SCAN's moments in the antiferromagnetic metals that we tested were about right where the measured ones are large, but 1 to 2 μB too high where those are about 2 μB or less. Plain r²SCAN also gives moments, small or large, to many metals that have no magnetic order."], "caution": "Some of these results are doubtful; see the notes after them.", "structure": {"cell": {"a": 3.535, "c": 14.796}, "sites": [["V", "2a", 0, 0, 0], ["Cr", "4e", 0, 0, 0.2531], ["Co", "2b", 0, 0, 0.5], ["Co", "8g", 0, 0.5, 0.1183]], "relaxed_in": "r²SCAN", "starting_structure": "a calculated one from the Alexandria database"}, "values": {"magnetic_order": "antiferromagnetic", "kind_of_order_is_decided_in_this_method": false, "net_moment_μB_per_formula_unit": 0.0, "site_moments_μB": {"V": [1.36, -1.36], "Cr": [2.58, -2.58], "Co1": [1.53, -1.53], "Co2": [1.5, -1.5]}, "list_of_orders": [{"order": "the ground state's order (spins opposed in all of the Co2–V pairs at 2.49 Å, all of the Cr–Cr pairs at 2.50 Å and none of the Co2–Cr pairs at 2.60 Å)", "energy_meV_per_magnetic_atom": -107}, {"order": "spins opposed in all of the Co2–V pairs at 2.49 Å, all of the Cr–Cr pairs at 2.50 Å and all of the Co2–Cr pairs at 2.60 Å (1.0 μB on V)", "energy_meV_per_magnetic_atom": -97}, {"order": "spins opposed in half of the Co2–V pairs at 2.49 Å, all of the Cr–Cr pairs at 2.50 Å and all of the Co2–Cr pairs at 2.60 Å (0.4 μB on V)", "energy_meV_per_magnetic_atom": -76}, {"order": "Co opposed to V (spins opposed in all of the Co2–V pairs at 2.49 Å, none of the Cr–Cr pairs at 2.50 Å and none of the Co2–Cr pairs at 2.60 Å) (0.4 μB on Cr)", "energy_meV_per_magnetic_atom": 0}]}, "ground_state": {"method": "r²SCAN", "program": "dft", "energy_above_hull_meV_per_atom": 124}, "notes_on_the_results": {"notes": ["By their coarse meshes of k-points, the list's energies can be several meV off.", "The magnetic order is undecided, since the lowest states are too close to rank with confidence. One of them has a net moment of 5.9 μB per formula unit, and the values are for another. Spins are opposed in all of the Co2–V pairs at 2.49 Å and in all of the Co1–V pairs at 2.50 Å.", "This is the lowest state found from 69 collinear starts. The list's distances and energies, per V or Cr or Co atom, are from rougher runs with fewer k-points, on one structure close to the final one. With the two compared states relaxed and with the full k-points, this state lies 81 meV per V or Cr or Co atom below the state that parallel spins led to. Some spins of a parallel start turned over by themselves, so there is no relaxed parallel state to compare with. The list leaves out further states, from −31 up."]}}